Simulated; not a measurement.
{"formula": "KCeP4O12", "space_group": "P2_1", "property": "electric field gradients and quadrupole couplings", "method": {"name": "r²SCAN+U (U = 1 eV on Ce)", "program": "dft", "known_error": "In our tests on 74 crystals, none a known magnet or with a U, 83 quadrupole couplings lay typically 10% from the measured ones, but small ones can be far off, and in four salts with nearly degenerate d orbitals Fe's Mössbauer splittings were mostly 1.6 to 3 times too large."}, "notes": ["The gradients are for atoms at rest. Vzz is the tensor's principal value of largest size. A coupling is the size of eQVzz/h, for the isotope's tabulated quadrupole moment Q (Stone, IAEA, INDC(NDS)-0833, 2021). A site's number counts its element's sites in the structure's order.", "Spin–orbit coupling is left out, which can move the gradients at and beside Ce. In our tests it moved some heavy elements' by next to nothing, and Bi's in Bi₂Se₃ by over half.", "The gradients are those of the magnetic state, whose order, uneven filling of the orbitals or slight distortion can give a site a gradient or an asymmetry that the structure's symmetry forbids. Where it makes a site's atoms differ, the largest is given. An NQR line leaves out the hyperfine field of that order, which would split it.", "The remaining notes are on the crystal's structure and ground state.", "In our tests on UO₂, CeO₂ and CeF₃, the gap in r²SCAN+U was about 1 to 3 eV too narrow (against the measured gaps in Chen and Kaltsoyannis, J. Phys. Chem. C 126, 11426, 2022; Lukens et al., Chemical Science, 2023; and Itoh et al., Journal of Luminescence, 2009).", "r²SCAN+U can choose the wrong magnetic order, or give one to a crystal that really has none."], "caution": "Some of these results are doubtful; see the notes after them.", "values": {"sites": {"K": {"Vzz_1e21_V_per_m2": 2.14, "asymmetry": 0.73, "Vzz_axis": "at 75° to its shortest bond (to O)", "isotope": "39K", "quadrupole_coupling_size_MHz": 3.12, "highest_NQR_line_MHz": 1.7}, "Ce": {"Vzz_1e21_V_per_m2": null}, "P1": {"Vzz_1e21_V_per_m2": -6.64, "asymmetry": 0.5}, "P2": {"Vzz_1e21_V_per_m2": -7.79, "asymmetry": 0.58}, "P3": {"Vzz_1e21_V_per_m2": -7.84, "asymmetry": 0.71}, "P4": {"Vzz_1e21_V_per_m2": -7.05, "asymmetry": 0.45}, "O1": {"Vzz_1e21_V_per_m2": 8.26, "asymmetry": 0.22, "isotope": "17O", "quadrupole_coupling_size_MHz": 5.11, "highest_NQR_line_MHz": 1.52}, "O2": {"Vzz_1e21_V_per_m2": 13.5, "asymmetry": 0.44, "isotope": "17O", "quadrupole_coupling_size_MHz": 8.35, "highest_NQR_line_MHz": 2.42}, "O3": {"Vzz_1e21_V_per_m2": 8.71, "asymmetry": 0.2, "isotope": "17O", "quadrupole_coupling_size_MHz": 5.39, "highest_NQR_line_MHz": 1.6}, "O4": {"Vzz_1e21_V_per_m2": 8.51, "asymmetry": 0.17, "isotope": "17O", "quadrupole_coupling_size_MHz": 5.27, "highest_NQR_line_MHz": 1.57}, "O5": {"Vzz_1e21_V_per_m2": 8.4, "asymmetry": 0.41, "isotope": "17O", "quadrupole_coupling_size_MHz": 5.2, "highest_NQR_line_MHz": 1.51}, "O6": {"Vzz_1e21_V_per_m2": 13.8, "asymmetry": 0.31, "isotope": "17O", "quadrupole_coupling_size_MHz": 8.56, "highest_NQR_line_MHz": 2.52}, "O7": {"Vzz_1e21_V_per_m2": 8.3, "asymmetry": 0.22, "isotope": "17O", "quadrupole_coupling_size_MHz": 5.14, "highest_NQR_line_MHz": 1.53}, "O8": {"Vzz_1e21_V_per_m2": 13.6, "asymmetry": 0.37, "isotope": "17O", "quadrupole_coupling_size_MHz": 8.42, "highest_NQR_line_MHz": 2.46}, "O9": {"Vzz_1e21_V_per_m2": 8.7, "asymmetry": 0.22, "isotope": "17O", "quadrupole_coupling_size_MHz": 5.38, "highest_NQR_line_MHz": 1.6}, "O10": {"Vzz_1e21_V_per_m2": 8.7, "asymmetry": 0.25, "isotope": "17O", "quadrupole_coupling_size_MHz": 5.38, "highest_NQR_line_MHz": 1.6}, "O11": {"Vzz_1e21_V_per_m2": 8.19, "asymmetry": 0.12, "isotope": "17O", "quadrupole_coupling_size_MHz": 5.07, "highest_NQR_line_MHz": 1.52}, "O12": {"Vzz_1e21_V_per_m2": 14.4, "asymmetry": 0.33, "isotope": "17O", "quadrupole_coupling_size_MHz": 8.88, "highest_NQR_line_MHz": 2.61}}}, "structure": {"cell": {"a": 7.316, "b": 8.547, "c": 8.06, "beta": 91.94}, "sites": [["K", "2a", 0.2304, 0.0027, 0.2797], ["Ce", "2a", 0.2658, 0.6853, 0.7592], ["P", "2a", 0.0665, 0.0628, 0.8984], ["P", "2a", 0.1216, 0.4316, 0.3978], ["P", "2a", 0.3981, 0.2618, 0.8934], ["P", "2a", 0.4993, 0.0374, 0.6193], ["O", "2a", 0.0384, 0.2786, 0.3503], ["O", "2a", 0.0437, 0.5662, 0.2758], ["O", "2a", 0.0625, 0.5959, 0.9666], ["O", "2a", 0.1086, 0.4888, 0.5711], ["O", "2a", 0.1843, 0.9225, 0.925], ["O", "2a", 0.1877, 0.2155, 0.8676], ["O", "2a", 0.3309, 0.9394, 0.6115], ["O", "2a", 0.3306, 0.424, 0.3467], ["O", "2a", 0.4189, 0.4203, 0.8208], ["O", "2a", 0.4584, 0.2324, 0.0694], ["O", "2a", 0.4691, 0.6397, 0.5269], ["O", "2a", 0.4901, 0.638, 0.2139]], "relaxed_in": "r²SCAN+U (U = 1 eV on Ce)", "starting_structure": "a calculated one from the Materials Project"}, "ground_state": {"method": "r²SCAN+U", "program": "dft", "energy_above_hull_meV_per_atom": 0, "magnetic_order": "ferromagnetic", "kind_of_order_is_decided_in_this_method": false}, "notes_on_the_results": {"notes": ["In 10²¹ V/m², Vzz comes out as −4.73 (asymmetry 0.86) at Ce. That isn't given as a value, since the f shell may be partly filled, and this calculation can't be relied on for which of its orbitals are filled.", "Where the asymmetry is near 1, Vzz's sign and axis say little.", "The remaining notes are on the crystal's structure and ground state.", "The magnetic order is undecided, since the lowest states are too close to rank with confidence.", "The electrons with a U may settle in several states, and this is the lowest that a search found in this cell."]}, "run_times": {"this_property": ["r²SCAN+U single point with electric field gradients (36 atoms, 90 k-points, spin-polarised): 2.3 min on 16 vCPUs (AMD EPYC)."]}}